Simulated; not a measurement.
{"formula": "MgCd2MnTe4", "space_group": "Pmm2", "property": "magnetocrystalline anisotropy and orbital moments", "method": {"name": "r²SCAN with spin–orbit coupling, in the projected form, by second variation", "program": "dft", "known_error": "On insulators with first-row d³ or high-spin d⁵ ions in our tests, it missed the measured anisotropy by up to 0.35 meV per magnetic atom. On eight of those in the DFT code, second variation missed by up to 0.13 meV, which was half of that crystal's measured value, and gave the wrong sign for one with a tiny anisotropy. r²SCAN has no unique form for spins that can tilt. On 60 random magnets with small cells, in the DFT code but with older PAW data and coarser k-meshes, the spin–orbit part in its multicollinear form, which we trust less, differed from the projected form's by a median of 21%, and had the other sign for 6. In the projected form, second variation came within 10% of self-consistent runs for 56 of the 58 of those that had both."}, "notes": ["In the calculated order, spins are opposed in all of the Mn–Mn pairs at 4.56 Å and in none at 6.42 Å. The real crystal's pattern can be another.", "The anisotropy is for 0 K, and includes the dipolar energy. We haven't tested the orbital moments against measurements.", "The remaining notes are on the crystal's structure and ground state.", "Without a U, the gap in r²SCAN+rVV10 of a compound with moments on an open d shell can be several times too narrow.", "With spin–orbit coupling a gap in r²SCAN+rVV10 is usually too narrow, so it needn't be nearer the real one than the gap without.", "r²SCAN+rVV10 can choose the wrong magnetic order, or give one to a crystal that really has none."], "caution": "Some of these results are doubtful; see the notes after them.", "values": {"anisotropy_constant_MJ_per_m3": 0.03, "anisotropy_energy_meV_per_magnetic_atom": 0.05, "easy_axis": "b", "hard_axis": "a", "direction_is_clear_of_the_known_error": false, "orbital_moments_μB": {"spins along b": {"Mn": 0.025}, "spins along c": {"Mn": 0.025}}}, "structure": {"cell": {"a": 4.556, "b": 9.121, "c": 6.42}, "sites": [["Mg", "1a", 0, 0, 0], ["Cd", "2h", 0.5, 0.253, 0.4998], ["Mn", "1b", 0, 0.5, 0.9986], ["Te", "1c", 0.5, 0, 0.7526], ["Te", "1d", 0.5, 0.5, 0.7651], ["Te", "2g", 0, 0.2546, 0.2403]], "relaxed_in": "r²SCAN+rVV10", "starting_structure": "a calculated one, made by putting other elements into a structure from the Materials Project or the Crystallography Open Database and relaxing it with the learned potential PET-OMat"}, "ground_state": {"method": "r²SCAN+rVV10", "program": "dft", "energy_above_hull_meV_per_atom": 11, "magnetic_order": "antiferromagnetic"}, "notes_on_the_results": {"notes": ["Spin–orbit coupling is added to the collinear state by second variation. In r²SCAN the spin moments within atomic spheres are Mn ±4.37 μB. Without spin–orbit coupling, and on a rough k-mesh, the gap is about 2.0 eV.", "The easiest direction comes out as b. Spins along c cost 0.050 meV per magnetic atom more, and along a, the hardest, 0.085. The barrier between the first two is K = 0.0299 MJ/m³. K is less than semilocal functionals usually miss by in an insulator, so which direction is easier isn't settled.", "In meV per magnetic atom, the energy along c less that along b is made of +0.055 from spin–orbit coupling in second variation and −0.005 from the dipolar fields between the atoms (without a sample's shape). Half the change in each element's spin–orbit energy is Mg +0.000, Cd +0.012, Mn +0.015, Te +0.026. That splits what two elements cause together equally between them, and would add up to the first part if second order were exact.", "Orbital moments are means over a site's atoms, projected on orthogonalised (Löwdin) atomic orbitals, in second variation, and positive where parallel to the atom's spin.", "The dipolar part is summed over the spin density of the run without spin–orbit coupling. It leaves out each atom's field on itself, taking an atom to be all the points that lie nearest to it.", "In its projected form, r²SCAN sees the spin density only along the direction that is being tested, so a tilt of the spins away from that direction has no exchange field.", "The finest k-mesh has 192 points, with a smearing of 0.05 eV. The directions are compared by their free energies at that smearing. The PAW data and the cutoff, of 528 eV, are the defaults of the DFT code."]}, "run_times": {"this_property": ["r²SCAN single point (16 atoms, 24 k-points, spin-polarised): 22 s on 8 vCPUs (Intel Xeon).", "NumPy and SciPy, dipolar sum over the spin density: 9 s on 8 vCPUs (Intel Xeon).", "r²SCAN single point with force-theorem magnetic anisotropy, continued from the converged state, 2 runs (16 atoms, 24 k-points, spin-polarised): 77 s and 3.9 min (192-point k-mesh for the non-self-consistent bands) on 8 vCPUs (Intel Xeon).", "Together these used 45 vCPU-minutes."]}}